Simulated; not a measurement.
{"formula": "MgV6O15", "space_group": "P1", "property": "magnetic moments under pressure", "method": {"name": "r²SCAN+U (U = 1 eV on V), from cells of slightly less and more volume with the shape and atoms relaxed, at 0 K", "program": "dft", "known_error": "In our tests of r²SCAN on three strongly magnetic metals, the net moment's fall with pressure was within 12% of the measured one in two of them, but three times too small in YFe₂, and in 29 crystals whose d ln m/d ln V was 1 or more, another meta-GGA found no magnetic order in half, and typically differed by a factor of two in the rest."}, "notes": ["The remaining notes are on the crystal's structure and ground state.", "r²SCAN+U can choose the wrong magnetic order, or give one to a crystal that really has none.", "A U can give moments to a compound with one d electron that really has none, as it does the metal SrVO₃, and VO₂, whose ions really pair."], "caution": "The crystal's structure or ground state is in some doubt; see the notes after the results.", "structure": {"cell": {"a": 3.593, "b": 7.676, "c": 10.409, "alpha": 65.42, "beta": 81.76, "gamma": 79.77}, "sites": [["Mg", "1a", 0.2411, 0.1025, -0.121], ["V", "1a", 0.2104, 0.6415, 0.161], ["V", "1a", 0.4171, 0.1759, 0.1704], ["V", "1a", 0.3452, 0.5675, 0.8591], ["V", "1a", 0.752, 0.3246, 0.3803], ["V", "1a", 0.8153, 0.9088, 0.6953], ["V", "1a", 0.9466, 0.8767, 0.4002], ["O", "1a", 0.0899, 0.753, 0.2732], ["O", "1a", 0.2139, 0.8169, 1.0018], ["O", "1a", 0.2733, 0.3375, 0.3203], ["O", "1a", 0.3419, 0.4456, 0.043], ["O", "1a", 0.3373, 0.8289, 0.7036], ["O", "1a", 0.4419, 0.9444, 0.3505], ["O", "1a", 0.5045, 0.0945, 0.0452], ["O", "1a", 0.3861, 0.3941, 0.8059], ["O", "1a", 0.665, 0.4171, 0.4917], ["O", "1a", 0.7288, 0.5601, 0.194], ["O", "1a", 0.7617, 0.0618, 0.7768], ["O", "1a", 0.8215, 0.0668, 0.4948], ["O", "1a", 0.8329, 0.6487, 0.8464], ["O", "1a", 0.8966, 0.1765, 0.2146], ["O", "1a", 0.9492, 0.7038, 0.5519]], "relaxed_in": "r²SCAN+U (U = 1 eV on V)", "starting_structure": "a calculated one from the Materials Project"}, "values": {"log_moment_slope_with_log_volume": 0.23, "hydrostatic_bulk_modulus_GPa": 85.2}, "ground_state": {"method": "r²SCAN+U", "program": "dft", "energy_above_hull_meV_per_atom": 49, "magnetic_order": "ferrimagnetic", "kind_of_order_is_decided_in_this_method": false}, "notes_on_the_results": {"notes": ["With 2% less and more volume (steps of 0.02 in ln V), and the shape and atoms relaxed, in the same magnetic order, the pressure changes by +1.84 and −1.57 GPa, which is a bulk modulus of 85.2 GPa. Each 1% of volume changes a by 0.13%, b by 0.48% and c by 0.49%, and the angles too.", "The integral of the spin density's size, which is 0.14 μB per atom, changes by −0.48% when squeezed and by +0.43% when stretched, so d ln m/d ln V is 0.23. The net moment doesn't change.", "The remaining notes are on the crystal's structure and ground state.", "The crystal's relaxation moved far from the starting structure.", "The magnetic order is undecided, since a last start reached a state below the one that is given, and no other orders were tried there.", "Against the structure on which the magnetic orders were first compared, the lowest one's relaxation strains the crystal by up to 3.5% and shifts atoms by up to 0.48 Å.", "Relaxed from the crystal's structure, a start with parallel spins ends as low or lower, so the magnetic order is in doubt.", "Relaxed from the opposed order's symmetrised structure and larger moments, the crystal reaches a state with parallel spins that lies 5.5 meV per magnetic atom below the state that is given.", "The ground state's Fermi level lies about 1.0 eV above a gap of about 0.9 eV, with 2 electrons between them for every 22 atoms.", "The crystal comes out as a metal with its U, which suits insulators: a U favours moments, and an order of charges or orbitals that would open a gap can be missed."]}, "run_times": {"this_property": ["r²SCAN+U relaxation in a fixed cell, 11 runs (22 atoms, 384 k-points, spin-polarised): from 3.8 min to 6.8 min (both of those: 9 steps) on 16 vCPUs (AMD EPYC), summing to 61 min."]}}